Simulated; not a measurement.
{"formula": "Hf3VGa2N2", "space_group": "P3m1", "property": "magnetocrystalline anisotropy and orbital moments", "method": {"name": "r²SCAN with spin–orbit coupling, in the projected form, by second variation, summed by tetrahedra", "program": "dft", "known_error": "On 20 ferromagnetic metals in our tests, given their measured structures and orders, it had the measured easy direction for 16 and the anisotropy constant within a factor of two for 10, but another order can reverse its sign. r²SCAN has no unique form for spins that can tilt. On 60 random magnets with small cells, in the DFT code but with smearing, older PAW data and coarser k-meshes, the spin–orbit part in its multicollinear form, which we trust less, differed from the projected form's by a median of 21%, and had the other sign for 6. In the projected form, second variation came within 10% of self-consistent runs for 56 of the 58 of those that had both."}, "notes": ["With so heavy an element, second variation can be a third off a self-consistent result.", "The anisotropy is for 0 K, and includes the dipolar energy. We haven't tested the orbital moments against measurements.", "An element's sites are numbered as they come in the structure.", "The remaining notes are on the crystal's structure and ground state.", "A non-collinear magnetic order, of which none was calculated, may be lower.", "r²SCAN can give a metal moments that are too large, or that the real one lacks, and can choose the wrong order."], "values": {"anisotropy_constant_MJ_per_m3": -0.49, "anisotropy_energy_meV_per_magnetic_atom": -0.35, "easy_plane_at_right_angles_to": "c", "direction_is_clear_of_the_k_point_error": true, "orbital_moments_μB": {"spins along c": {"Hf1": -0.017, "Hf3": -0.001, "V": -0.016, "Ga1": -0.001}, "spins along a": {"Hf1": -0.011, "Hf3": -0.01, "V": -0.019, "Ga1": -0.002}}}, "structure": {"cell": {"a": 3.165, "c": 13.48}, "sites": [["Hf", "1a", 0, 0, 0], ["Hf", "1a", 0, 0, 0.3285], ["Hf", "1b", "1/3", "2/3", 0.5185], ["V", "1b", "1/3", "2/3", 0.8325], ["Ga", "1a", 0, 0, 0.6834], ["Ga", "1b", "1/3", "2/3", 0.165], ["N", "1c", "2/3", "1/3", 0.4237], ["N", "1c", "2/3", "1/3", 0.9068]], "relaxed_in": "r²SCAN", "starting_structure": "a calculated one from the Open Quantum Materials Database"}, "ground_state": {"method": "r²SCAN", "program": "dft", "energy_above_hull_meV_per_atom": 110, "magnetic_order": "antiferromagnetic"}, "notes_on_the_results": {"notes": ["In the calculated order, spins are parallel out to 12.66 Å, and opposed in all of the V–V pairs at 13.48 Å and in none at 13.80 Å. The real crystal's pattern can be another.", "Spin–orbit coupling is added to the collinear state by second variation. In r²SCAN the spin moments within atomic spheres are Hf1 ±0.06, V ±1.22, N2 ±0.04 μB.", "The spins lie in the plane at right angles to c. Along c they cost 0.355 meV per magnetic atom more, so K = −0.49 MJ/m³, to within about 0.05 from the k-points and how they are summed.", "In meV per magnetic atom, the energy along a less that along c is made of −0.242 from spin–orbit coupling in second variation with smearing, −0.080 from removing the smearing and −0.033 from the dipolar fields between the atoms (without a sample's shape). Half the change in each element's spin–orbit energy is Hf −0.251, V +0.065, Ga −0.003, N +0.001. That splits what two elements cause together equally between them, and would add up to the first part if second order were exact.", "Orbital moments are means over a site's atoms, projected on orthogonalised (Löwdin) atomic orbitals, in second variation, and positive where parallel to the atom's spin.", "The dipolar part is summed over the spin density of the run without spin–orbit coupling. It leaves out each atom's field on itself, taking an atom to be all the points that lie nearest to it. With touching spheres as the atoms, it would be −0.031 meV per magnetic atom, in place of −0.033.", "In its projected form, r²SCAN sees the spin density only along the direction that is being tested, so a tilt of the spins away from that direction has no exchange field.", "The finest k-mesh has 1,800 points. The directions' energies are summed on it by tetrahedra, which have no smearing but converge more slowly with the k-mesh. The density, the spin and orbital moments and the elements' shares have a Gaussian smearing of 0.1 eV. The PAW data and the cutoff, of 561 eV, are the defaults of the DFT code."]}, "run_times": {"this_property": ["r²SCAN single point (16 atoms, 225 k-points, spin-polarised): 29 s on 8 vCPUs (Intel Xeon).", "NumPy and SciPy, dipolar sum over the spin density: 6 s on 8 vCPUs (Intel Xeon).", "r²SCAN single point with force-theorem magnetic anisotropy, continued from the converged state (16 atoms, 225 k-points, 1,800-point k-mesh for the non-self-consistent bands, spin-polarised): 7.5 min on 8 vCPUs (Intel Xeon).", "Together these used 64 vCPU-minutes."]}}